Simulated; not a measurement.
{"formula": "CsAg2IBr2", "space_group": "P2_1/m", "property": "Bader charges", "method": {"name": "r²SCAN+rVV10, with Bader's analysis of the density", "program": "our DFT code", "known_error": "In our tests on over 100 crystals, our DFT code's and VASP's mean charges of an element differed by 0.01 e in the median, and by about 0.3 e at most, in perchlorates, where our DFT code's match a calculation with all the electrons."}, "notes": ["A Bader charge is not an oxidation state: in a salt it's usually smaller, and in an alloy it also counts how the atoms share the space.", "Our own script averages the atoms' charges, and gives any maximum of the density on a bond between two like atoms of a non-metal or metalloid to those atoms.", "The values leave out spin–orbit coupling.", "The remaining notes are on the crystal's structure and ground state.", "r²SCAN+rVV10 puts Cu's and Ag's filled d levels too high, so such a compound's gap is typically 1 to 2 eV too narrow, and can close.", "With spin–orbit coupling a gap in r²SCAN+rVV10 is usually too narrow, so it needn't be nearer the real one than the gap without."], "values": {"mean_charges_e": {"Cs": 0.85, "Ag": 0.37, "I": -0.35, "Br": -0.62}, "mean_basin_volumes_Å3": {"Cs": 38.9, "Ag": 21.1, "I": 43.9, "Br": 37.6}}, "structure": {"cell": {"a": 8.17, "b": 5.982, "c": 8.655, "beta": 108.31}, "sites": [["Cs", "2e", 0.1594, 0.25, 0.3352], ["Ag", "4f", 0.3934, 0.0005, 0.8315], ["I", "2e", 0.7108, 0.25, 0.9206], ["Br", "2e", 0.1002, 0.25, 0.7325], ["Br", "2e", 0.6228, 0.25, 0.43]], "relaxed_in": "r²SCAN+rVV10", "starting_structure": "a calculated one, made by putting other elements into a structure from the Materials Project or the Crystallography Open Database and relaxing it with the learned potential PET-OMat"}, "ground_state": {"method": "r²SCAN+rVV10", "program": "our DFT code", "energy_above_hull_meV_per_atom": 0, "magnetic_order": "none"}, "run_times": {"this_property": ["Our DFT code, r²SCAN+rVV10 single point with Bader charges (12 atoms, 96 k-points): 10 s on 16 vCPUs (AMD EPYC)."]}}